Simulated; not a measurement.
{"formula": "PdSe2", "space_group": "Pbca", "property": "relaxed structure and ground state", "method": {"name": "PBE0", "program": "dft", "in_general": "The crystal is relaxed with density functional theory in a plane-wave PAW code, using PBE0, a hybrid functional with a quarter of exact exchange, with spin. DFT starts from a learned potential's guess (PET-MAD or PET-OMat) where that lies near the starting structure, and from the starting structure too where the guess goes far. A few collinear magnetic orders are tried wherever a moment survives, and the relaxation keeps the starting symmetry unless such an order lowers it. All this is at 0 K, for perfectly ordered crystals, without zero-point energy, spin–orbit coupling, a Hubbard U or long-range dispersion forces. Here r²SCAN relaxes each crystal first and searches its magnetic orders. PBE0 then relaxes it again on a coarser k-mesh, and its energy is corrected to the usual mesh by the change that r²SCAN shows between the two. In HSE06, where we tested it, that leaves an error of about 2 meV per atom in an insulator, and up to 20 in a metal. Where both functionals give a crystal no moments and a gap of over 0.15 eV, and r²SCAN shows that the coarser mesh displaces its structure, that is corrected in the same way.", "caveats": ["Here k is in the reciprocal axes of the conventional cell. PBE0 is meant for wide gaps. In our tests, those that it put under 5 eV were 0.5 eV too wide on average, though ZnO's and AgCl's were a little too narrow."]}, "structure": {"cell": {"a": 5.7, "b": 5.853, "c": 8.923}, "sites": [["Pd", "4a", 0, 0, 0], ["Se", "8c", 0.1098, 0.1181, 0.418]], "relaxed_in": "PBE0", "starting_structure": "a measured one from the Crystallography Open Database", "before_relaxation": {"space_group": "Pbca", "cell": {"a": 5.72, "b": 5.8, "c": 7.67}, "sites": [["Pd", "4a", 0, 0, 0], ["Se", "8c", 0.11, 0.12, 0.41]]}}, "values": {"volume_Å3_per_atom": 24.81, "density_g_per_cm3": 5.9, "formation_energy_eV_per_atom": -0.424, "band_gap_eV": 2.22, "least_direct_gap_eV": 2.66, "magnetic_order": "none"}, "measured": ["Measured at an unlisted temperature: a = 5.720 Å, b = 5.800 Å and c = 7.670 Å (Naturwissenschaften 44, 229, 1957; COD 1539273). The relaxed volume is 17.0% larger. In the measured cell, the relaxed fractional coordinates put every atom within 0.07 Å of its measured place."], "notes_on_the_results": {"notes": ["Relaxed PdSe₂: space group Pbca, 12 atoms in the primitive cell, 24.81 Å³ per atom, 5.90 g/cm³", "Neighbours: Pd has 4 Se (2 at 2.43 and 2 at 2.44 Å) [PdSe₄ square, angles 86 to 94°]. Se has 1 Se at 2.37 Å and 2 Pd at 2.43 and 2.44 Å.", "The strongest bonds, judged by their lengths, form layers, and the shortest contact between those is Pd–Se at 3.84 Å.", "Formation energy: −0.424 eV per atom, from fcc Pd (space group Fm-3m, ferromagnetic in the lowest state that our search found in PBE0, unlike the real metal) and trigonal Se (space group P3_121).", "Magnetism: no moments. No lower state with moments came from a search in r²SCAN, or from a start with high spins in PBE0.", "r²SCAN had relaxed the crystal to 23.09 Å³ per atom.", "Band gap (PBE0): 2.22 eV, indirect, from a point near k = (0.29, 0, 0) to a point near k = (0.33, 0.43, 0). The least direct gap is 2.66 eV, at a point near k = (0.29, 0, 0). On this structure r²SCAN's gap is 0.88 eV, from Γ to a point near k = (0.33, 0.43, 0), and its least direct gap is 1.28 eV. Here k is in the reciprocal axes of the conventional cell. PBE0 is meant for wide gaps. In our tests, those that it put under 5 eV were 0.5 eV too wide on average, though ZnO's and AgCl's were a little too narrow."]}, "run_times": {"this_calculation": ["r²SCAN single point, 4 runs (12 atoms): from 9 s (32 k-points) to 42 s (192 k-points) on 4 vCPUs, summing to 1.7 min.", "r²SCAN relaxation, 2 runs (12 atoms): 23 s (150 k-points, 2 steps) and 50 s (72 k-points, 9 steps) on 16 vCPUs (Intel Xeon).", "PBE0 single point, 5 runs (12 atoms): from 50 s (36 k-points) to 5.6 min (36 k-points, spin-polarised) on 16 vCPUs, summing to 11 min.", "PBEsol+U single point (12 atoms, 8 k-points, spin-polarised): 7 s on 4 vCPUs (AMD EPYC).", "PBE0 relaxation, 2 runs (12 atoms): 6.0 min (36 k-points, 7 steps) and 6.3 min (32 k-points, 3 steps) on 16 vCPUs.", "r²SCAN single point with band energies (12 atoms, 72 k-points, bands at 108 k-points): 12 s on 16 vCPUs (AMD EPYC).", "r²SCAN single point with band energies (12 atoms, 72 k-points, bands at 21 k-points): 19 s on 4 vCPUs (AMD EPYC).", "PBE0 single point with band energies (12 atoms, 75 k-points, bands at 4 k-points): 2.2 min on 16 vCPUs (AMD EPYC).", "Together these used 7.4 vCPU-hours."]}}